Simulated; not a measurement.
{"title": "Selective deposition: a molecule's loss from a full layer of HCOOH [formic acid] on amorphous Si₃N₄ with 4.3 NH₂ and 4.3 NH per nm², by heat", "notation": "A star marks what is bound to the surface. Where an atom or a bond is called the face's, it may be the layer's.", "scope": "Only a few sorts of loss were searched, and “the by-product” is whatever leaves the layer. The molecule's going back as it came isn't among them. A step that takes a proton of the face's was tried only for a molecule with one nearby. No other isomer of what leaves was searched.", "series": [{"series": "Selective deposition: a molecule's loss from a layer of HCOOH [formic acid] on each surface, by heat", "what_changes": "the surface"}, {"series": "Selective deposition: a molecule's loss from a layer of each inhibitor on amorphous Si₃N₄ with 4.3 NH₂ and 4.3 NH per nm², by heat", "what_changes": "the inhibitor"}], "method": {"slab": "The slab was cut from a glass that learned NEP potentials quenched from the melt, and that r²SCAN+rVV10 relaxed to zero stress. Its lower part is held, and the cut bonds there are capped with H. The learned PET-MAD-S 1.6 annealed both the glass and the slab's top, and r²SCAN+rVV10 then chose among several forms. It carries a layer of CHO₂ from HCOOH, held by O–Si bonds, in place of some of the face's NH₂ (HCOOH + NH₂* → CHO₂* + NH₃), with 5 in the cell, or 4.3 per nm². Learned potentials proposed that packing, and it's full by our own criterion. For each sort of loss up to three molecules were tried, from the half that the potential finds better held (or the nearest pairs, for a disulfide), and the easiest is given. A weaker one may go sooner, and the last ones later. For this record DFT relaxed all but the 39 held atoms of the slab's 110 (Si₃₁C₅H₂₃N₄₁O₁₀), in a periodic cell of 10.73 by 10.87 Å at 87° (1.16 nm²) that is 27.5 Å high.", "dft": "Plane-wave PAW DFT, with a cutoff of 540 eV (around which the plane waves fade out), the Γ point alone, Gaussian smearing of 0.01 eV and a dipole correction. Each gas is one molecule in a box, at the same cutoff. Structures were converged on r²SCAN+rVV10's own forces, to 0.03 eV/Å unless a doubt says otherwise, by our optimiser, in which a learned potential only chooses the next point. Each energy is then a single point with a search for lower electronic states, magnetic ones included. The values in HSE06-D3(BJ), optB88-vdW, rev-vdW-DF2 and ωB97M-V are such single points on r²SCAN+rVV10's structures, and not those methods' own minima or saddles.", "search_for_reactions": "The sorts of reaction were chosen by rule, from the molecule's groups and the face's sites. Each was searched with the potential PET-MAD (PET-MAD-S 1.6, learned from r²SCAN without spin), with D3(BJ) added, from many conformers at a few sites of each kind, by climbing from half-made bonds and by driving them. DFT followed the likeliest paths of the likeliest sorts, going by their tops and by how firmly their products are held. A product is its own path's, and a lower one may lie at another site. A saddle has a negative curvature in DFT, and was followed down on both sides. No barrier was searched for between the layer and a path's own start. A lower path, or another reaction altogether, may exist.", "warnings": "The optimiser's points go through the program's interface for dynamics, which can warn of a trajectory's energy whenever the search jumps to an unrelated structure. A real change of electronic state at a given structure shows against its single point, and is then listed as a doubt.", "states": "All of these are r²SCAN+rVV10's, unless a key names another method. An atom's number is its place in the cell, and a bonded neighbour is any atom within about 1.3 times the sum of the covalent radii, which at a saddle can be a mere contact. Energies count from the surface before the step, with any arriving gas far away. An imaginary wavenumber is from DFT's curvature along a direction that the optimiser's model gave, so its size is a lower limit. A slab's gap and edges are those of the whole thin slab at its k-points, surface states and underside included, so they aren't the material's own. Where a molecule has no bound empty level, its LUMO is a state of its box. The dipole is the whole cell's, and is positive where its positive end is on top. Positions are those of the molecule and the atoms that hold it, with the vacuum along +z."}, "known_errors": ["This method's transition states missed our check against measurements: r²SCAN+rVV10 put 18 of 19, mostly of small molecules on silicon and metals, lower against the gas than experiments do, and was off by 0.38 eV on average (76% of their mean size, or 3.7 decades in a rate at 250 °C), and rev-vdW-DF2 by 0.30 eV (59%). A second check judged r²SCAN+rVV10's mean errors by pass marks that we fixed beforehand. Its measurements are mostly of small molecules, and its desorptions mostly of weakly bound ones, near 200 K. The 55 free-energy barriers to desorption from metals were 22% off, mostly too high, which passes, but is no better than guessing one value for all (rev-vdW-DF2 was 30% off, mostly too low, and misses). Without Au and Ag r²SCAN+rVV10's error is 32%, which would miss. The 31 on bare oxides and graphite were 18% off, which passes (rev-vdW-DF2 was 29% off, and misses). The 20 prefactors of desorption were 1.5 decades off, mostly too high, which only just passes, but is no better than guessing one value for all. The 16 free-energy barriers to a first reaction on metals were 26% off, mostly too low, which misses (rev-vdW-DF2 was 26% off, mostly too low, and misses). The 14 free-energy barriers to a layer's decomposition on metals were 51% off, mostly too high, which misses, and is no better than guessing one value for all (rev-vdW-DF2 was 50% off, and misses). The worst was four times too high, in a perfect layer that left its fragments no free site, and 3 more layers gave no value. The 10 chances that a precursor reacts at a collision were 4.2 decades off, too high in 8, which misses, and is no better than guessing one value for all (rev-vdW-DF2 was 4.0 decades off, too high in 8, and misses). About half of those references are our estimates from the dose that saturates a face, whereas the calculation is for its best site. The 12 chances that H₂ or CH₄ reacts at a collision with a metal were 1.6 decades off, too high in 12, which passes (rev-vdW-DF2 was 1.0 decades off, too high in 10, and passes). The 43 full layers' densities were 27% off, which misses. On metals the outcome was right for 42 of 43 molecules that react on heating, and 18 of 27 that leave whole, which misses. Another 5 of its slowest cases hadn't ended. No rate was checked for a precursor of Mo, Ru or Hf, on a native oxide, or for any precursor on a layer.", "Outside the rates, energies are electronic ones, extrapolated to no smearing, with no zero-point, thermal or entropy terms and no spin–orbit coupling. They hold for this slab and coverage, and the slab's size wasn't varied for this case.", "The layer is one small, perfect patch, and its neighbours' rearranging adds noise to every energy. A molecule beside a gap, a step or an earlier loss may go much sooner. One that has made further bonds to the face or to its neighbours, which this layer leaves out, may go much later.", "These are calculated steps on ideal slabs, and no forecast of whether or where a film grows, even where the methods agree. A rule that we built on such steps called 22 of 50 published cases of selective deposition rightly (44%), where always saying “no selectivity” gets 25.", "The Si₃N₄ slab isn't in its lowest form. The values here count from the slab as it was prepared, unless they say otherwise."], "doubts": ["This is one patch of 1.2 nm² of one glass, whose sites differ from each other and from other patches'. Its top has tetrahedra that share an edge, which may be unusually reactive.", "Some of these results are doubtful; see the notes after them."], "reactions": [{"sort": "leaving with a proton of the face's", "equation": "CHO₂* + H* → HCOOH", "reacting_bonds": {"where_the_path's_search_began": "with the proton of an NH bonded to two Si, for the first molecule that was tried", "bonds_to_form": ["H89–O95"], "bonds_to_break": ["N65–H89", "O97–Si64"]}, "outcome": "No saddle was found. The atoms were dragged into the product's bonding, and fell out of it when they were let go. So as far as it was followed, the step needs only the rise to the products apart. The rest of the way to the gas wasn't calculated.", "values": [{"quantity": "reaction energy with the by-product in the gas, from the surface before it"}], "states": [{"state": "the path's start", "is": "a minimum", "energy_eV": 0.0, "lengths_Å": {"H89–O95": 2.75, "N65–H89": 1.01, "O97–Si64": 1.7}}, {"state": "the path's end", "is": "no minimum, but the point to which the atoms were dragged", "energy_eV": 3.26, "lengths_Å": {"H89–O95": 0.98, "N65–H89": 3.59, "O97–Si64": 3.4}}, {"state": "the surface after the step", "is": "a minimum", "bonded_neighbours_Å": {"Si64": "N65 1.60, N43 1.63, N55 1.67, Si47 2.56", "N65": "Si64 1.60, Si47 1.68"}, "bader_charges_e": {"Si64": 3.08, "N65": -2.29}, "gap_eV": {"r²SCAN+rVV10": 3.84, "HSE06-D3(BJ)": 4.75}, "band_edges_from_the_vacuum_eV": {"r²SCAN+rVV10": {"highest_filled": -6.38, "lowest_empty": -2.55}, "HSE06-D3(BJ)": {"highest_filled": -7.01, "lowest_empty": -2.26}}, "dipole_e_Å": -0.68}, {"state": "the leaving gas", "is": "a molecule of CH₂O₂", "lengths_Å": {"H89–O95": 0.97}, "bonded_neighbours_Å": {"H89": "O95 0.97", "O95": "H89 0.97, C96 1.34", "O97": "C96 1.20"}, "bader_charges_e": {"H89": 0.59, "O95": -1.15, "O97": -1.21}, "homo_lumo_gap_eV": {"r²SCAN+rVV10": 6.06, "HSE06-D3(BJ)": 7.47}}], "positions_Å": {"the surface after the step": "N43 7.02 7.59 11.02; Si47 9.98 5.73 11.51; N55 8.95 8.88 12.36; Si64 8.17 7.42 12.16; N65 8.69 5.96 12.55"}}, {"sort": "loss of its tail with a proton of the face's", "equation": "CHO₂* + H* → H₂ + CO₂*", "reacting_bonds": {"where_the_path's_search_began": "with the proton of an NH bonded to two Si, for the first molecule that was tried", "bonds_to_form": ["H89–H98"], "bonds_to_break": ["C96–H98", "N65–H89"], "pairs_that_the_search_drew_together": ["C96–N65"]}, "outcome": "One saddle was found on the path.", "values": [{"quantity": "energy of the highest saddle, from the surface before it", "eV": {"r²SCAN+rVV10": 3.67, "HSE06-D3(BJ)": 3.8, "optB88-vdW": 3.46, "rev-vdW-DF2": 3.45, "ωB97M-V": 3.9}, "agreement": "The slab's 5 methods with dispersion agree on the sign, and span 0.45 eV, or 12% of r²SCAN+rVV10's value."}, {"quantity": "energy of the path's last minimum, from the surface before it. It lies near or above the products apart, and no barrier between the two is known", "eV": {"r²SCAN+rVV10": 3.15, "HSE06-D3(BJ)": 3.29, "optB88-vdW": 2.93, "rev-vdW-DF2": 2.96, "ωB97M-V": 3.23}, "agreement": "The slab's 5 methods with dispersion agree on the sign, and span 0.36 eV, or 11% of r²SCAN+rVV10's value."}, {"quantity": "reaction energy with the by-product in the gas, from the surface before it"}], "states": [{"state": "the saddle", "is": "a saddle", "energy_eV": 3.67, "lengths_Å": {"H89–H98": 0.8, "C96–H98": 1.87, "N65–H89": 1.77, "C96–N65": 3.09}, "angles_deg": {"C96–H98–H89": 98, "N65–H89–H98": 164}, "imaginary_wavenumber_per_cm": 609, "bonded_neighbours_Å": {"N65": "Si64 1.61, Si47 1.67", "H89": "H98 0.80", "C96": "O95 1.15, O97 1.20", "H98": "H89 0.80"}, "bader_charges_e": {"N65": -2.27, "H89": 0.2, "C96": 2.28, "H98": -0.14}, "gap_eV": {"r²SCAN+rVV10": 3.29, "HSE06-D3(BJ)": 4.31}, "dipole_e_Å": -0.47}, {"state": "the path's end", "is": "a minimum", "energy_eV": 3.15, "lengths_Å": {"H89–H98": 0.75, "C96–H98": 3.15, "N65–H89": 2.88, "C96–N65": 2.55}, "bonded_neighbours_Å": {"N65": "Si64 1.61, Si47 1.67", "H89": "H98 0.75", "C96": "O95 1.14, O97 1.20", "H98": "H89 0.75"}, "bader_charges_e": {"N65": -2.3, "H89": 0.03, "C96": 2.36, "H98": -0.03}, "gap_eV": {"r²SCAN+rVV10": 3.97, "HSE06-D3(BJ)": 5.01}, "dipole_e_Å": -0.46}, {"state": "the surface after the step", "is": "a minimum", "lengths_Å": {"C96–N65": 1.42}, "bonded_neighbours_Å": {"N65": "C96 1.42, Si64 1.71, Si47 1.72", "C96": "O95 1.18, O97 1.42, N65 1.42, Si64 2.16"}, "bader_charges_e": {"N65": -1.94, "C96": 1.97}, "gap_eV": {"r²SCAN+rVV10": 4.13, "HSE06-D3(BJ)": 5.06}, "band_edges_from_the_vacuum_eV": {"r²SCAN+rVV10": {"highest_filled": -6.73, "lowest_empty": -2.61}, "HSE06-D3(BJ)": {"highest_filled": -7.38, "lowest_empty": -2.32}}, "dipole_e_Å": -0.93, "other_bonds_since_the_reactants": "Si64–C96 formed"}]}], "notes_on_the_results": {"doubts": ["The layer is crowded, in that its weakest molecule gains 0.3 eV less than a lone one in r²SCAN+rVV10. Any one molecule's loss can relieve that, so a fast loss may only thin the layer."]}, "run_times": ["r²SCAN+rVV10 relaxation, with the learned potential PET-MAD choosing the steps, 3 runs (105 to 110 atoms): 35 to 136 s each on 16 vCPUs (AMD EPYC, Intel Xeon).", "r²SCAN+rVV10 single point, with a search for lower electronic states, 10 runs (105 to 110 atoms): 39 to 129 s each on 16 vCPUs (AMD EPYC, Intel Xeon).", "search for the step's paths with the learned potential PET-MAD and D3(BJ), 2 runs (110 atoms): 1,498 to 4,007 s each on 32 vCPUs (AMD EPYC).", "r²SCAN+rVV10 search for saddles and their ends in the DFT code, with the learned potential PET-MAD choosing the steps, 2 runs (110 atoms): 789 to 1,806 s each on 16 vCPUs (Intel Xeon).", "r²SCAN+rVV10 relaxation of a molecule in the DFT code, with the learned potential PET-MAD choosing the steps, 2 runs (2 to 5 atoms): 23 to 24 s each on 8 vCPUs (AMD EPYC).", "r²SCAN+rVV10 single point of a molecule in the DFT code, with a search for lower electronic states, 2 runs (2 to 5 atoms): 18 to 20 s each on 8 vCPUs (AMD EPYC).", "rev-vdW-DF2 single point of a molecule in the DFT code, with a search for lower electronic states, 2 runs (2 to 5 atoms): 17 to 29 s each on 8 vCPUs (AMD EPYC, Intel Xeon).", "optB88-vdW single point of a molecule in the DFT code, with a search for lower electronic states, 2 runs (2 to 5 atoms): 12 to 17 s each on 8 vCPUs (AMD EPYC).", "HSE06-D3(BJ) single point of a molecule in the DFT code, with a search for lower electronic states, 2 runs (2 to 5 atoms): 13 to 19 s each on 8 vCPUs (AMD EPYC).", "ωB97M-V single point of a molecule in the DFT code, with a search for lower electronic states, 2 runs (2 to 5 atoms): 44 to 86 s each on 8 vCPUs (AMD EPYC, Intel Xeon).", "rev-vdW-DF2 single point, with a search for lower electronic states, 2 runs (105 to 110 atoms): 35 to 77 s each on 16 vCPUs (AMD EPYC).", "optB88-vdW single point, with a search for lower electronic states, 2 runs (105 to 110 atoms): 43 to 89 s each on 16 vCPUs (Intel Xeon).", "HSE06-D3(BJ) single point, with a search for lower electronic states, 2 runs (105 to 110 atoms): 161 to 262 s each on 16 vCPUs (AMD EPYC, Intel Xeon).", "ωB97M-V single point, with a search for lower electronic states, 2 runs (105 to 110 atoms): 369 to 654 s each on 16 vCPUs (AMD EPYC, Intel Xeon).", "rev-vdW-DF2 single points on 3 structures in the DFT code, with a search for lower electronic states (110 atoms): 148 s on 16 vCPUs (Intel Xeon).", "optB88-vdW single points on 3 structures in the DFT code, with a search for lower electronic states (110 atoms): 110 s on 16 vCPUs (AMD EPYC).", "HSE06-D3(BJ) single points on 3 structures in the DFT code, with a search for lower electronic states (110 atoms): 945 s on 16 vCPUs (Intel Xeon).", "ωB97M-V single points on 3 structures in the DFT code, with a search for lower electronic states (110 atoms): 2,945 s on 16 vCPUs (Intel Xeon).", "r²SCAN+rVV10 force constants by finite differences in the DFT code, 2 runs (105 to 110 atoms): 71 to 427 s each on 16 vCPUs (AMD EPYC, Intel Xeon).", "r²SCAN+rVV10 force constants by finite differences in the DFT code (5 atoms): 87 s on 8 vCPUs (AMD EPYC)."]}